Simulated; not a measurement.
{"reaction": "HfCl2(OH)2 → HfCl2(OH) + OH", "what": "Loss of OH from dichlorodihydroxohafnium as a radical, in the gas", "ligands": {"OH": "hydroxo"}, "about": "Each species is calculated as one uncharged molecule in vacuum, in its lowest form found, whatever its form in a real solid, liquid or vapour. Molecules are chosen to fill series, and some have never been made.", "series": ["Loss of OH from MCl2(OH)2 as a radical, in the gas", "Loss of X from HfCl2X2 as a radical, in the gas", "Loss of OH from Hf(OH)2Z2 as a radical, in the gas", "Loss of OH from Hf(OH)ₙCl₄₋ₙ as a radical, in the gas"], "method": {"program": "The DFT code, in Gaussian basis sets, with all electrons and scalar relativity (X2C).", "structures": "Shapes, conformers and spins were searched with the learned potential OrbMol-v2. The lowest few of each spin were then relaxed in PBE0-D3(BJ), which also gave the harmonic vibrations. That used x2c-TZVPPall on C and H, and the energies' basis on other atoms.", "energies": "Single points on those structures, each with a search for lower electronic states, in x2c-TZVPPall (quadruple zeta from K on) with added diffuse functions, and with no counterpoise correction. Open shells are unrestricted, and so is a singlet where that lowers it. Each species has the spin that is lowest in ωB97M-V, which is the main method. ωB97M(2) is a double hybrid. Its second-order term can fail badly for a partly filled d shell, above all in the first row.", "CCSD(T)": "On restricted Hartree–Fock orbitals, in x2c-TZVPPall, plus MP2's change on going to x2c-QZVPPall with added diffuse functions. Hf to Hg instead have cc-pwCVTZ-PP and cc-pwCVQZ-PP, with core potentials. The valence is correlated, with any shells just under it, and the rest is frozen. It isn't extrapolated to a complete basis.", "thermal_terms": "An ideal gas at 1 bar, of rigid rotors with PBE0-D3(BJ)'s unscaled harmonic vibrations. The entropy of modes under about 100 cm⁻¹ is damped by Grimme's formula. Only one conformer counts, so entropies and free energies of floppy molecules are rough. All the methods share these terms, and the spin–orbit shift.", "charges_and_bond_orders": "Intrinsic charges and spin populations come from the DFT code's own form of intrinsic atomic orbitals, and bond orders are Wiberg–Mayer indices in similar orbitals.", "spin_orbit_coupling": "Its shift is that of self-consistent two-component PBE0, in a triple-zeta basis with spin–orbit core potentials on heavy atoms. A light degenerate radical has its first-order lowering instead, and a free F, Cl or Br atom has its hydride's shift plus that lowering (an atom's from the DFT code's built-in PBE atom)."}, "check_against_measurements": "This reaction counts as unchecked, as the check had too few cases like it. On 30 measured transition metals' bond enthalpies (nearly all to F, Cl or methyl, and none of them to Zr or Hf), ωB97M-V is off by a mean of 18 kJ/mol (4.8%), and passes the marks that were set beforehand.", "check_of_the_search": "Of 139 random reactions that were searched again, with 2.5 times the effort and other random starts, 0 of 263 species and 2 of 32 saddles came out over 4 kJ/mol lower. The largest fall in a barrier was 41 kJ/mol (13%). The reaction enthalpies moved by a mean of 0.1 kJ/mol (0.04%). That leaves out 1 whose repeat hadn't ended.", "products_less_reactants": {"enthalpy_at_298_K_kJ_per_mol": {"ωB97M-V": 549.9, "PBE0-D3(BJ)": 534.5, "r²SCAN-D4": 538.3, "ωB97M(2)": 550.4, "CCSD(T)": 556.7}, "agreement": "The 5 values agree on its sign. They span 22 kJ/mol, or 4% of ωB97M-V's.", "its_parts_kJ_per_mol": {"ωB97M-V electronic energy": 558.6, "spin–orbit shift": -1.3, "PBE0-D3(BJ) zero-point energy": -10.0, "heating to 298 K": 2.6}, "PBE0-D3(BJ)_entropy_at_298_K_J_per_mol_K": 144, "ωB97M-V_Gibbs_energy_at_1_bar_kJ_per_mol": {"298 K": 507, "500 K": 478, "700 K": 450}, "D3(BJ)_dispersion's_part_of_PBE0's_value_kJ_per_mol": 4.4}, "the_broken_bond_in_PBE0-D3(BJ)": {"ligand": "OH", "distances_Å": {"Hf–O": 1.886}, "bond_order": 1.09, "relaxed_force_constant_N_per_m": 326, "ligand's_intrinsic_charge_e": -0.34, "ligand's_Bader_charge_e": -0.64, "electronic_energy_to_part_the_unrelaxed_fragments_kJ_per_mol": 572, "their_relaxation_afterwards_kJ_per_mol": {"the rest": -28, "the ligand": -1}}, "ceilings_on_the_rate": {"method": "A rough ceiling, as no path was searched: the equilibrium constant, times the rate at which the two products would rejoin if every collision of hard spheres 5 Å across did so, and at most kT/h. A barrier to rejoining, a change of spin or the need to line up makes the real rate lower, perhaps by powers of ten. It's the forward rate alone, in the high-pressure limit, so a small molecule at a reactor's pressure can be far slower, and a surface far faster. The rates aren't checked against measurements, and an error of 10 kJ/mol changes one 8-fold at 300 °C. The methods share their entropies, whose error can be tenfold too, and isn't in the spread.", "200 °C": {"log10_of_the_rate_per_s": {"ωB97M-V": -43.2, "PBE0-D3(BJ)": -41.5, "r²SCAN-D4": -41.9, "ωB97M(2)": -43.3, "CCSD(T)": -44.0}, "spread_across_methods_in_powers_of_ten": 2.5, "in_ωB97M-V": {"set_by": "the products' parting", "ΔH_kJ_per_mol": 549, "log10_of_the_prefactor_of_exp(−ΔH/RT)_per_s": 17.4}}, "300 °C": {"log10_of_the_rate_per_s": {"ωB97M-V": -32.7, "PBE0-D3(BJ)": -31.3, "r²SCAN-D4": -31.6, "ωB97M(2)": -32.7, "CCSD(T)": -33.3}, "spread_across_methods_in_powers_of_ten": 2.0, "in_ωB97M-V": {"set_by": "the products' parting", "ΔH_kJ_per_mol": 548, "log10_of_the_prefactor_of_exp(−ΔH/RT)_per_s": 17.2}}, "400 °C": {"log10_of_the_rate_per_s": {"ωB97M-V": -25.3, "PBE0-D3(BJ)": -24.1, "r²SCAN-D4": -24.4, "ωB97M(2)": -25.3, "CCSD(T)": -25.8}, "spread_across_methods_in_powers_of_ten": 1.7, "in_ωB97M-V": {"set_by": "the products' parting", "ΔH_kJ_per_mol": 547, "log10_of_the_prefactor_of_exp(−ΔH/RT)_per_s": 17.1}}}, "species": [{"species": "HfCl2(OH)2", "name": "dichlorodihydroxohafnium", "formula": "H2Cl2HfO2", "spin": "singlet", "starts_relaxed": {"by the learned potential": 32, "by DFT, until clearly higher": 3}, "in_PBE0-D3(BJ)": {"bonds_to_the_centre": [{"ligand": "Cl", "count": 2, "distances_Å": {"Hf–Cl": 2.341}, "bond_order": 0.96, "relaxed_force_constant_N_per_m": 234, "ligand's_intrinsic_charge_e": -0.39}, {"ligand": "OH", "count": 2, "distances_Å": {"Hf–O": 1.886}, "bond_order": 1.09, "relaxed_force_constant_N_per_m": 326, "ligand's_intrinsic_charge_e": -0.34}], "angles_degrees": {"Cl–Hf–Cl": [110], "Cl–Hf–O": [109], "O–Hf–O": [111]}, "centre's_charge_e": {"intrinsic": 1.46, "Bader": 2.6}, "dipole_moment_D": 3.87, "highest_filled_level_eV": -8.97, "orbital_gap_eV": 8.23, "zero_point_energy_kJ_per_mol": 70.1, "entropy_at_298_K_J_per_mol_K": 401, "strongest_harmonic_infrared_bands_[cm⁻¹,km/mol]": [[230, 244], [265, 117], [374, 143], [716, 151], [4028, 600]], "atoms_Å": "Hf 0.000 0.000 0.000; Cl -2.154 -0.733 0.552; Cl 1.250 0.389 1.940; O -0.133 1.609 -0.975; H -0.105 2.313 -1.612; O 0.856 -1.332 -1.022; H 1.294 -1.879 -1.664"}}, {"species": "HfCl2(OH)", "name": "dichloro(hydroxo)hafnium", "formula": "HCl2HfO", "spin": "doublet", "⟨S²⟩_in_ωB97M-V": 0.751, "starts_relaxed": {"by the learned potential": 24, "by DFT, until clearly higher": 5}, "in_PBE0-D3(BJ)": {"bonds_to_the_centre": [{"ligand": "Cl", "count": 2, "distances_Å": {"Hf–Cl": 2.328}, "bond_order": 0.99, "relaxed_force_constant_N_per_m": 235, "ligand's_intrinsic_charge_e": -0.38}, {"ligand": "OH", "count": 1, "distances_Å": {"Hf–O": 1.877}, "bond_order": 1.14, "relaxed_force_constant_N_per_m": 474, "ligand's_intrinsic_charge_e": -0.32}], "angles_degrees": {"Cl–Hf–Cl": [123], "Cl–Hf–O": [119]}, "centre's_charge_e": {"intrinsic": 1.09, "Bader": 2.0}, "centre's_intrinsic_spin_population": 1.04, "dipole_moment_D": 2.74, "highest_filled_level_eV": -5.64, "orbital_gap_eV": 3.51, "zero_point_energy_kJ_per_mol": 37.6, "entropy_at_298_K_J_per_mol_K": 362, "strongest_harmonic_infrared_bands_[cm⁻¹,km/mol]": [[187, 166], [324, 98], [383, 75], [733, 129], [4019, 310]], "atoms_Å": "Hf 0.000 0.000 0.000; Cl 2.102 -0.586 -0.810; Cl -1.976 -0.635 -1.052; O -0.108 1.026 1.568; H -0.160 1.545 2.363"}}, {"species": "OH", "name": "hydroxyl radical", "formula": "HO", "smiles": "[OH]", "spin": "doublet", "⟨S²⟩_in_ωB97M-V": 0.753}], "run_times": ["search over shapes, conformers and spins, with the learned potential OrbMol-v2, 3 runs (2 to 7 atoms): 14 to 35 s each on 4 vCPUs (AMD EPYC, Intel Xeon).", "PBE0-D3(BJ) relaxations and vibrations, in the DFT code, 3 runs (2 to 7 atoms): 5 to 1,087 s each on 4 vCPUs (AMD EPYC).", "single points in four functionals, with PBE0's charges and bond orders, in the DFT code, 3 runs (2 to 7 atoms): 8 to 120 s each on 4 vCPUs (AMD EPYC).", "PBE0 single points without and with spin–orbit coupling, in the DFT code, 3 runs (2 to 7 atoms): 4 to 45 s each on 4 vCPUs (AMD EPYC).", "CCSD(T) in a triple-zeta basis, and MP2 in a quadruple-zeta one, in the DFT code (7 atoms): 51 s on 16 vCPUs (AMD EPYC).", "CCSD(T) in a triple-zeta basis, and MP2 in a quadruple-zeta one, in the DFT code (5 atoms): 168 s on 8 vCPUs (AMD EPYC).", "CCSD(T) in a triple-zeta basis, and MP2 in a quadruple-zeta one, in the DFT code (2 atoms): 3 s on 4 vCPUs (AMD EPYC).", "PBE0-D3(BJ) single points of the two unrelaxed fragments, in the DFT code (5 atoms): 17 s on 4 vCPUs (AMD EPYC)."]}